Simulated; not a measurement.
{"formula": "TaVGaC", "space_group": "P6_3mc", "property": "electric field gradients and quadrupole couplings", "method": {"name": "r²SCAN", "program": "dft", "known_error": "In our tests on 74 crystals, none a known magnet or with a U, 83 quadrupole couplings lay typically 10% from the measured ones, but small ones can be far off, and in four salts with nearly degenerate d orbitals Fe's Mössbauer splittings were mostly 1.6 to 3 times too large."}, "notes": ["The gradients are for atoms at rest. Vzz is the tensor's principal value of largest size. A coupling is the size of eQVzz/h, for the isotope's tabulated quadrupole moment Q (Stone, IAEA, INDC(NDS)-0833, 2021).", "Spin–orbit coupling is left out, which can move the gradients at and beside Ta. In our tests it moved some heavy elements' by next to nothing, and Bi's in Bi₂Se₃ by over half.", "The gradients are those of the magnetic state, whose order, uneven filling of the orbitals or slight distortion can give a site a gradient or an asymmetry that the structure's symmetry forbids. Where it makes a site's atoms differ, the largest is given. An NQR line leaves out the hyperfine field of that order, which would split it."], "caution": "Some of these results are doubtful; see the notes after them.", "values": {"sites": {"Ta": {"Vzz_1e21_V_per_m2": 12.9, "asymmetry": 0.0, "isotope": "181Ta", "quadrupole_coupling_size_MHz": 989, "highest_NQR_line_MHz": 212}, "V": {"Vzz_1e21_V_per_m2": 0.39, "asymmetry": 0.0, "isotope": "51V", "quadrupole_coupling_size_MHz": 0.486, "highest_NQR_line_MHz": 0.104}, "Ga": {"Vzz_1e21_V_per_m2": -12.8, "asymmetry": 0.0, "Vzz_axis": "along c", "isotope": "69Ga", "quadrupole_coupling_size_MHz": 53.0, "highest_NQR_line_MHz": 26.5}, "C": {"Vzz_1e21_V_per_m2": 0.2, "asymmetry": 0.0}}}, "structure": {"cell": {"a": 3.029, "c": 13.14}, "sites": [["Ta", "2b", "1/3", "2/3", 0], ["V", "2b", "1/3", "2/3", 0.3235], ["Ga", "2b", "1/3", "2/3", 0.6682], ["C", "2a", 0, 0, 0.4022]], "relaxed_in": "r²SCAN", "starting_structure": "a calculated one from the Open Quantum Materials Database"}, "ground_state": {"method": "r²SCAN", "program": "dft", "energy_above_hull_meV_per_atom": 20, "magnetic_order": "ferromagnetic", "kind_of_order_is_decided_in_this_method": false}, "notes_on_the_results": {"notes": ["By Löwdin's projections, Ga's p orbital along the axis of Vzz holds 1.01 electrons, and the two across it 0.67 each on average. These counts move charge from anions to cations, so they compare only between sites with like neighbours, and to about 0.03 electron. In our tests such counts followed large changes of a gradient, but not always those of about 10%.", "At Ta, V and C, a coarser mesh of k-points may change the gradient by up to a quarter, or by 0.04 × 10²¹ V/m² where it is small.", "The remaining notes are on the crystal's structure and ground state.", "The magnetic order is undecided, since the lowest states are too close to rank with confidence. DFT often gives a metal weak moments that the real one lacks, so this one's may not be real."]}, "run_times": {"this_property": ["r²SCAN single point with electric field gradients, 2 runs (8 atoms, spin-polarised): 34 s (2,205 k-points) and 89 s (5,103 k-points) on 16 vCPUs (AMD EPYC).", "r²SCAN single point (8 atoms, 1,024 k-points, spin-polarised): 97 s on 4 vCPUs (AMD EPYC).", "Together these used 39 vCPU-minutes."]}}